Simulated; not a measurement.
{"formula": "AgCu2F8", "space_group": "I222", "property": "refractive index and optical absorption", "method": {"name": "r²SCAN by independent particles, moved to HSE06's gap, without excitons, local fields, phonons or spin–orbit coupling", "program": "dft", "known_error": "We have no test on magnets, and in our tests on 54 other crystals with direct gaps over 1.2 eV, it missed the refractive index measured below the gap by 3% on average."}, "notes": ["The onsets share the error of HSE06's gap. We have no test on such magnets, and in our tests on 44 magnetic insulators of 3d metals HSE06 missed the measured gap by 0.7 eV on average.", "Coordinates of k are in the reciprocal axes of the conventional cell.", "The remaining notes are on the crystal's structure and ground state.", "r²SCAN can choose the wrong magnetic order, or give one to a crystal that really has none."], "caution": "Some of these results are doubtful; see the notes after them.", "values": {"refractive_index_at_long_wavelengths": 2.06, "electronic_permittivity": 4.25, "refractive_index_at_589_nm": 2.54, "refractive_index_at_589_nm_by_polarisation": {"along a": 2.94, "along b": 2.0, "along c": 2.59}, "birefringence_at_long_wavelengths": 0.398, "birefringence_at_589_nm": 0.941, "abbe_number": null, "onset_of_direct_absorption_at_1_per_μm_eV": 2.21, "onset_above_band_gap_eV": 0.0, "onset_of_direct_absorption_at_10_per_μm_eV": 2.32, "direct_absorption_at_589_nm_per_μm": 0, "efficiency_of_an_ideal_solar_cell_0.5_μm_thick_by_direct_absorption_percent": 18.4}, "structure": {"cell": {"a": 5.2, "b": 5.205, "c": 10.534}, "sites": [["Ag", "2a", 0, 0, 0], ["Cu", "4j", 0, 0.5, 0.2707], ["F", "8k", 0.1743, 0.3301, 0.8447], ["F", "8k", 0.1858, 0.3451, 0.6111]], "relaxed_in": "r²SCAN", "starting_structure": "a calculated one from the Alexandria database"}, "ground_state": {"method": "r²SCAN", "program": "dft", "energy_above_hull_meV_per_atom": 132, "magnetic_order": "ferromagnetic", "kind_of_order_is_decided_in_this_method": false}, "notes_on_the_results": {"notes": ["Every transition is moved up by 1.72 eV, which makes the least direct gap 2.21 eV, as in HSE06. That is also its band gap.", "The transition across r²SCAN's least direct gap, at the zone-boundary point k = (0, 0, 1), is weak: its Kane energy 2|p|²/m is 0.10 eV, as a mean over polarisations (0.31 along a, 0.00 along b and 0.00 along c). No transition at that point up to 3.0 eV higher has a mean Kane energy of 1 eV.", "Some polarisation reaches 1 per μm at 2.21 eV, and at 2.35 eV all of them do, a spread of 0.14 eV. By axis, it is first reached at 2.21 eV along a, 2.35 eV along b and 2.35 eV along c.", "Up to 9 eV, the mean ε₂, smoothed by 0.1 eV, has peaks of 4.6 at 2.5 eV, 5.2 at 3.5 eV, 6.3 at 4.3 eV and 3.9 at 6.3 eV.", "The mean index doesn't rise from 656 nm to 486, where it is 2.35 and 1.80, so it has no Abbe number.", "Sunlight (AM1.5G) offers 10.5 mA/cm² above the band gap of 2.21 eV, of which a film 500 nm thick on a mirror, with no reflection at its front, absorbs 10.5. With only the radiative loss of a perfect absorber with that gap, a film's efficiency would be 18.4%. That is as uncertain as the absorption near the edge.", "The shift exceeds the gap that it corrects, so the strength of the absorption near the edge is uncertain. Where that absorption is strong, the index is uncertain too, even at long wavelengths. In a magnet one shift for all transitions is crude, and those within an ion's own shell, which colour many such crystals, are missing.", "The remaining notes are on the crystal's structure and ground state.", "The crystal's relaxation began in space group I422 with 11 atoms in the primitive cell, and didn't keep that symmetry.", "Another structure of this formula, one built by analogy with a form of AgAu₂F₈, in space group P2_1/c, lies 25 meV per atom below the crystal.", "The magnetic order is undecided, since the lowest states are too close to rank with confidence.", "The gap depends on the order: in r²SCAN and on the same k-points, another state, with opposed spins and no net moment, has a gap that is 0.11 eV wider.", "Without a U, the gap in r²SCAN of a compound with moments on an open d shell can be several times too narrow."]}, "run_times": {"this_property": ["HSE06 single point with band energies (11 atoms, 48 k-points, bands at 4 k-points, spin-polarised): 42 s on 16 vCPUs (AMD EPYC).", "r²SCAN single point with independent-particle optics (11 atoms, 245 k-points, 89 bands, k·p interpolation between the k-points, spin-polarised): 47 s on 4 vCPUs (AMD EPYC).", "r²SCAN single point with independent-particle optics (11 atoms, 245 k-points, 1 k-point for the optics, 14 empty bands, spin-polarised): 43 s on 4 vCPUs (AMD EPYC).", "Together these used 17 vCPU-minutes."]}}